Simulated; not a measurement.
{"formula": "Ba4AgBi3O12", "space_group": "Im-3m", "property": "Bader charges", "method": {"name": "r²SCAN, with Bader's analysis of the density", "program": "our DFT code", "known_error": "In our tests on over 100 crystals, our DFT code's and VASP's mean charges of an element differed by 0.01 e in the median, and by about 0.3 e at most, in perchlorates, where our DFT code's match a calculation with all the electrons."}, "notes": ["Sites are numbered by element in the order of the structure's list, and are given only where an element's atoms differ by 0.05 e or more.", "A Bader charge is not an oxidation state: in a salt it's usually smaller, and in an alloy it also counts how the atoms share the space.", "Our own script averages the atoms' charges, and gives any maximum of the density on a bond between two like atoms of a non-metal or metalloid to those atoms.", "Electrons between the atoms, as in an electride, count as an atom's unless the density has a maximum there.", "The values leave out spin–orbit coupling.", "The remaining notes are on the crystal's structure and ground state.", "r²SCAN puts Cu's and Ag's filled d levels too high, so such a compound's gap is typically 0.8 to 1.5 eV too narrow, and can close."], "structure": {"cell": {"a": 8.587}, "sites": [["Ag", "2a", 0, 0, 0], ["Ba", "8c", 0.25, 0.25, 0.25], ["Bi", "6b", 0, 0.5, 0.5], ["O", "12d", 0.25, 0, 0.5], ["O", "12e", 0.2608, 0, 0]], "relaxed_in": "r²SCAN", "starting_structure": "a calculated one from the Alexandria database"}, "values": {"mean_charges_e": {"Ag": 1.01, "Ba": 1.62, "Bi": 2.47, "O": -1.24}, "charges_of_unlike_sites_e": {"O1": -1.3, "O2": -1.18}, "mean_basin_volumes_Å3": {"Ag": 14.1, "Ba": 23.8, "Bi": 12.6, "O": 14.1}}, "ground_state": {"method": "r²SCAN", "program": "our DFT code", "energy_above_hull_meV_per_atom": 0, "magnetic_order": "none"}, "run_times": {"this_property": ["Our DFT code, r²SCAN single point with Bader charges (20 atoms, 7×7×7 k-mesh): 27 s on 4 vCPUs (AMD EPYC)."]}}